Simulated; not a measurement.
{"formula": "Sr3Si2As4", "space_group": "C2/c", "property": "phonon spectrum", "method": {"name": "harmonic phonons by finite displacements in r²SCAN+rVV10", "program": "The DFT code for the forces and phonopy 4.13 for the interpolation, with our own scripts for the force constants and sums", "known_error": "In our tests of r²SCAN on insulators without moments, the highest optical frequency at Γ, without any longitudinal shift, was typically 1.3% from the measured one (91 crystals) and the entropy at 298 K 1.2% (62), with nine in ten within about 6 and 4%, but one soft polar mode was 30% too low."}, "notes": ["The force constants are from frozen waves at 6 distinct wavevectors, on a superlattice that is at least 14 Å across.", "The LO–TO splitting is from Born charges and ε∞ found by perturbation theory with r²SCAN.", "The optical frequencies at Γ are without the shift of the longitudinal modes.", "The sums over the modes are given whether or not the crystal survives to each temperature, and leave out anharmonicity and thermal expansion.", "An instability between the calculated wavevectors could be missed, as could a weak one to a uniform strain.", "The Debye temperature is that of a Debye spectrum with the same mean frequency, and can lie far from the usual one, which rests on the sound waves.", "The dispersion's lines are in the reciprocal axes of the conventional cell, and run from Γ up to the wave that doubles the primitive cell. A point with * is interpolated, which is least sure for the lowest branches, and can make a real mode imaginary. At ζ = 0 the longitudinal modes have their shift for that direction.", "Wavevectors q are in the reciprocal axes of the conventional cell. After ≡ comes the shortest equivalent one.", "The remaining notes are on the crystal's structure and ground state.", "The gap in r²SCAN+rVV10 is typically 20 to 30% too narrow, by our tests."], "values": {"has_imaginary_modes": false, "highest_frequency_cm-1": 476, "optical_frequencies_at_gamma_cm-1": [58, 68, 68, 71, 87, 90, 90, 95, 95, 96, 97, 103, 107, 111, 116, 118, 119, 124, 125, 127, 133, 136, 140, 142, 143, 148, 149, 152, 156, 158, 161, 162, 163, 167, 170, 178, 180, 194, 203, 241, 258, 298, 301, 355, 358, 365, 366, 392, 395, 475, 475], "highest_longitudinal_frequency_at_gamma_cm-1": 476, "frequencies_at_zone_boundary_cm-1": {"q = (1, 0, 0) ≡ (0, 1, 0)": [43, 44, 62, 63, 77, 78, 80, 81, 84, 87, 89, 90, 95, 102, 102, 103, 104, 107, 115, 117, 117, 123, 123, 124, 136, 137, 143, 144, 146, 149, 154, 156, 162, 166, 167, 167, 169, 169, 182, 187, 196, 206, 242, 265, 298, 301, 357, 360, 365, 387, 389, 398, 475, 476], "q = (0, 0, 1/2)": [46, 46, 53, 53, 68, 68, 71, 71, 78, 78, 91, 91, 100, 100, 104, 104, 111, 111, 119, 119, 127, 127, 131, 131, 138, 138, 145, 145, 146, 146, 155, 155, 160, 160, 165, 165, 168, 168, 178, 178, 200, 200, 251, 251, 299, 299, 365, 365, 369, 369, 396, 396, 476, 476], "q = (1/2, 1/2, 0)": [53, 57, 66, 66, 72, 73, 77, 84, 85, 87, 89, 90, 95, 95, 99, 102, 104, 108, 110, 116, 118, 120, 126, 132, 135, 137, 144, 144, 148, 150, 155, 158, 159, 161, 165, 166, 166, 170, 186, 187, 200, 200, 255, 256, 299, 299, 360, 360, 369, 369, 391, 395, 475, 476], "q = (1/2, 1/2, 1/2)": [56, 57, 68, 70, 72, 76, 76, 78, 79, 91, 92, 92, 95, 96, 99, 100, 105, 109, 112, 116, 118, 119, 123, 130, 133, 140, 142, 146, 152, 153, 156, 159, 159, 161, 164, 165, 166, 174, 178, 180, 196, 206, 242, 257, 296, 301, 360, 363, 366, 374, 392, 405, 474, 475], "q = (1, 0, 1/2) ≡ (0, 1, 1/2)": [61, 61, 65, 65, 75, 75, 76, 76, 80, 80, 85, 85, 94, 94, 99, 99, 107, 107, 118, 118, 127, 127, 133, 133, 137, 137, 141, 141, 144, 144, 151, 151, 161, 161, 163, 163, 170, 170, 181, 181, 204, 204, 254, 254, 298, 298, 366, 366, 369, 369, 397, 397, 476, 476]}, "dispersion_cm-1": {"(ζ, 0, 0)": {"ζ = 0": [0, 0, 0, 58, 68, 69, 71, 88, 90, 90, 95, 95, 96, 97, 106, 107, 111, 116, 119, 119, 124, 125, 127, 133, 135, 140, 142, 144, 148, 149, 156, 158, 160, 161, 162, 163, 167, 170, 178, 193, 194, 203, 257, 258, 298, 301, 355, 358, 365, 366, 392, 395, 475, 475], "ζ = 1/2*": [55, 60, 60, 67, 70, 72, 79, 80, 86, 89, 89, 91, 92, 98, 98, 101, 104, 106, 116, 117, 119, 120, 128, 128, 134, 136, 143, 144, 149, 150, 157, 158, 162, 162, 163, 164, 168, 169, 183, 189, 200, 200, 252, 260, 299, 300, 357, 362, 363, 374, 392, 394, 475, 476], "ζ = 1": [43, 44, 62, 63, 77, 78, 80, 81, 84, 87, 89, 90, 95, 102, 102, 103, 104, 107, 115, 117, 117, 123, 123, 124, 136, 137, 143, 144, 146, 149, 154, 156, 162, 166, 167, 167, 169, 169, 182, 187, 196, 206, 242, 265, 298, 301, 357, 360, 365, 387, 389, 398, 475, 476]}, "(0, ζ, 0)": {"ζ = 0": [0, 0, 0, 58, 68, 68, 71, 87, 90, 92, 95, 95, 97, 98, 103, 107, 111, 116, 118, 119, 124, 125, 127, 135, 140, 142, 142, 143, 148, 152, 152, 156, 161, 162, 163, 167, 168, 170, 178, 180, 194, 203, 241, 258, 298, 301, 355, 364, 366, 387, 392, 395, 475, 476], "ζ = 1/2*": [23, 33, 46, 57, 68, 73, 78, 84, 88, 89, 92, 94, 94, 98, 103, 107, 111, 114, 116, 118, 120, 124, 126, 132, 135, 139, 140, 143, 147, 152, 153, 156, 163, 163, 165, 167, 169, 169, 180, 183, 195, 205, 241, 261, 298, 301, 358, 361, 364, 387, 390, 397, 475, 476], "ζ = 1": [43, 44, 62, 63, 77, 78, 80, 81, 84, 87, 89, 90, 95, 102, 102, 103, 104, 107, 115, 117, 117, 123, 123, 124, 136, 137, 143, 144, 146, 149, 154, 156, 162, 166, 167, 167, 169, 169, 182, 187, 196, 206, 242, 265, 298, 301, 357, 360, 365, 387, 389, 398, 475, 476]}, "(0, 0, ζ)": {"ζ = 0": [0, 0, 0, 58, 68, 70, 71, 89, 90, 90, 95, 96, 97, 102, 104, 107, 111, 116, 118, 119, 124, 127, 128, 133, 135, 140, 142, 143, 148, 149, 152, 156, 158, 161, 162, 167, 170, 171, 178, 187, 194, 203, 250, 258, 298, 301, 358, 360, 365, 372, 392, 395, 475, 475], "ζ = 1/4*": [29, 29, 58, 62, 63, 71, 73, 82, 84, 89, 91, 95, 97, 101, 101, 104, 105, 107, 114, 115, 124, 125, 128, 133, 136, 138, 145, 146, 150, 152, 157, 157, 158, 158, 163, 165, 169, 170, 177, 183, 197, 203, 249, 255, 298, 301, 362, 363, 366, 371, 393, 396, 475, 476], "ζ = 1/2": [46, 46, 53, 53, 68, 68, 71, 71, 78, 78, 91, 91, 100, 100, 104, 104, 111, 111, 119, 119, 127, 127, 131, 131, 138, 138, 145, 145, 146, 146, 155, 155, 160, 160, 165, 165, 168, 168, 178, 178, 200, 200, 251, 251, 299, 299, 365, 365, 369, 369, 396, 396, 476, 476]}}, "density_of_states": {"bin_width_cm-1": 25, "percent_of_modes": [0, 2, 9, 15, 13, 14, 16, 5, 2, 1, 2, 2, 1, 0, 7, 4, 1, 0, 1, 3]}, "mean_frequency_cm-1": 175, "mean_frequency_by_element_cm-1": {"Sr": 111, "Si": 323, "As": 149}, "debye_temperature_of_the_mean_frequency_K": 336, "widest_gap_cm-1": 69, "branch_groups": [{"branches": 42, "range_cm-1": [0, 207], "kinetic_energy_percent": {"As": 52, "Sr": 43}}, {"branches": 2, "range_cm-1": [241, 265], "kinetic_energy_percent": {"Si": 65, "As": 33}}, {"branches": 2, "range_cm-1": [296, 301], "kinetic_energy_percent": {"Si": 84, "As": 16}}, {"branches": 6, "range_cm-1": [355, 405], "kinetic_energy_percent": {"Si": 83, "As": 17}}, {"branches": 2, "range_cm-1": [474, 476], "kinetic_energy_percent": {"Si": 98}}], "zero_point_energy_meV_per_atom": 32.5, "vibrational_free_energy_meV_per_atom": {"50 K": 32, "100 K": 28, "200 K": 7, "298 K": -23, "600 K": -160, "1000 K": -401}, "vibrational_entropy_J_per_K_mol_atoms": {"50 K": 4.1, "100 K": 12.5, "200 K": 25.6, "298 K": 34.5, "600 K": 51.2, "1000 K": 63.8}, "isochoric_heat_capacity_J_per_K_mol_atoms": {"50 K": 8.2, "100 K": 15.9, "200 K": 21.4, "298 K": 23.1, "600 K": 24.4, "1000 K": 24.8}, "isochoric_specific_heat_at_298_K_J_per_g_K": 0.336, "mean_on_site_force_constant_N_per_m": {"Sr": 71, "Si": 194, "As": 119}, "rms_displacement_along_one_axis_at_298_K_Å": {"Sr": 0.103, "Si": 0.088, "As": 0.093}, "rms_displacement_along_one_axis_at_0_K_Å": {"Sr": 0.045, "Si": 0.049, "As": 0.043}, "rms_displacement_by_axis_at_298_K_Å": {"Sr": {"a": 0.102, "b": 0.099, "c": 0.105}, "Si": {"a": 0.086, "b": 0.089, "c": 0.092}, "As": {"a": 0.096, "b": 0.088, "c": 0.091}}}, "structure": {"cell": {"a": 9.197, "b": 16.824, "c": 7.373, "beta": 122.49}, "sites": [["Sr", "4e", 0, 0.0582, 0.25], ["Sr", "4e", 0, 0.5655, 0.25], ["Sr", "4e", 0, 0.8136, 0.25], ["Si", "8f", 0.1514, 0.3209, 0.3441], ["As", "8f", 0.245, 0.4334, 0.2523], ["As", "8f", 0.2467, 0.1968, 0.2816]], "relaxed_in": "r²SCAN+rVV10", "starting_structure": "a measured one from the Crystallography Open Database"}, "ground_state": {"method": "r²SCAN+rVV10", "program": "dft", "energy_above_hull_meV_per_atom": 0, "magnetic_order": "none"}, "notes_on_the_results": {"notes": ["The zone's boundary is listed only where a wave doubles the cell. The softest mode there has 45% of its kinetic energy on As, 45% on Sr and 10% on Si. Sr moves furthest."]}, "run_times": {"this_property": ["r²SCAN+rVV10 single point, 128 runs: from 13 s (18 atoms, 48 k-points) to 54 s (36 atoms, 24 k-points) on 16 vCPUs (AMD EPYC), summing to 67 min.", "r²SCAN DFPT permittivity and Born charges with their ground state (18 atoms, 48 k-points, further k-points of its own for the field's response): 6 s on one H100 GPU.", "phonopy, phonon spectrum and thermal properties from given force constants (18 atoms): 13 s on 4 vCPUs (Intel Xeon).", "phonopy, phonon density of states from given force constants (18 atoms): 6 s on 4 vCPUs (Intel Xeon).", "phonopy, phonon dispersion from given force constants (18 atoms): 1 s on 4 vCPUs (Intel Xeon).", "Together these used 18 vCPU-hours and 6 s of an H100."]}}